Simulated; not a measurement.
{"formula": "MgFeRh2", "space_group": "P4/mmm", "property": "magnetic moments under pressure", "method": {"name": "r²SCAN, from cells of slightly less and more volume with the shape and atoms relaxed, at 0 K", "program": "dft", "known_error": "In our tests of r²SCAN on three strongly magnetic metals, the net moment's fall with pressure was within 12% of the measured one in two of them, but three times too small in YFe₂, and in 29 crystals whose d ln m/d ln V was 1 or more, another meta-GGA found no magnetic order in half, and typically differed by a factor of two in the rest."}, "notes": ["The remaining notes are on the crystal's structure and ground state.", "r²SCAN can give a metal moments that are too large, or that the real one lacks, and can choose the wrong order."], "structure": {"cell": {"a": 3.023, "c": 6.15}, "sites": [["Mg", "1a", 0, 0, 0], ["Fe", "1b", 0, 0, 0.5], ["Rh", "2h", 0.5, 0.5, 0.2662]], "relaxed_in": "r²SCAN", "starting_structure": "a calculated one from the Open Quantum Materials Database"}, "values": {"log_moment_slope_with_log_volume": 0.29, "hydrostatic_bulk_modulus_GPa": 160}, "ground_state": {"method": "r²SCAN", "program": "dft", "energy_above_hull_meV_per_atom": 0, "magnetic_order": "ferromagnetic"}, "notes_on_the_results": {"notes": ["With 2% less and more volume (steps of 0.02 in ln V), and the shape and atoms relaxed, in the same magnetic order, the pressure changes by +3.36 and −3.05 GPa, which is a bulk modulus of 160 GPa. Each 1% of volume changes a by 0.28% and c by 0.43%.", "The integral of the spin density's size, which is 1.29 μB per atom, changes by −0.58% when squeezed and by +0.56% when stretched, so d ln m/d ln V is 0.29. The net moment changes by −0.013 and +0.012 μB per formula unit."]}, "run_times": {"this_property": ["r²SCAN relaxation in a fixed cell, 5 runs (4 atoms, 3,872 k-points, spin-polarised): from 8 s (1 step) to 30 s (3 steps) on 16 vCPUs, summing to 79 s."]}}